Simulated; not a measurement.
{"formula": "CaSc2O4", "space_group": "Fd-3m", "property": "point defect", "of": {"defect": "Zr on Sc's site"}, "method": {"name": "DD-RSH-CAM supercell at one k-point, with the atoms held where r²SCAN left them after a search in PBEsol, and corrected for its size", "program": "VASP 6.6.1, with our DFT code for the band gap and the permittivities, and pydefect 0.10.1 for the correction", "known_error": "Seventeen donors' levels were 0.19 eV from measured ones on average, but the six deeper than 0.1 eV were 0.4 off and the worst 1.7."}, "notes": ["Charges from +1 to −1 were calculated, in a supercell of 84 atoms whose images lie 11.1 Å apart. There, at one mean-value k-point, away from Γ, VASP relaxed nine defect structures with PBEsol, and then, with r²SCAN, the best at each charge that the defect held. A relaxation stops, often at its first step in the second functional, once it is predicted to gain under 4 meV more in the first or 8 meV in the second, and that gain is counted. One that runs out of steps may have up to 50 meV left. The size correction (after Kumagai and Oba) uses a static permittivity of 16.3.", "VASP then ran DD-RSH-CAM on three of the defect's structures and on the perfect cell, with the atoms held. Those are the states that were stable in r²SCAN or might become so, with any other spin that lay lowest in PBEsol but that neither of the two could hold, and the hybrid hasn't tested any other charge. The valence-band top is the perfect cell's highest level, moved by r²SCAN's step from its k-point to the true top, and the gap of 7.4 eV is DD-RSH-CAM's by our DFT code. DD-RSH-CAM's share of exact exchange falls from 100% at short range to 26% at long range, which is the inverse of the crystal's electronic permittivity, and is half way between at 0.3 Å.", "Only the nearest neighbours are listed, so longer bonds may be left out.", "In our tests on nine oxides of Zn, Cd or main-group metals, DD-RSH-CAM's gap was always wider than the measured one, by 0.7 eV on average. So this gap may be too wide, and levels may lie nearer one edge or both than is given.", "The remaining notes are on the crystal's structure and ground state.", "The gap in r²SCAN is typically 20 to 30% too narrow, by our tests."], "caution": "Some of these results are doubtful; see the notes after them.", "structure": {"origin_choice": 2, "cell": {"a": 9.068}, "sites": [["Ca", "8a", 0.125, 0.125, 0.125], ["Sc", "16d", 0.5, 0.5, 0.5], ["O", "32e", 0.2662, 0.2662, 0.2662]], "relaxed_in": "r²SCAN", "starting_structure": "a calculated one from the Open Quantum Materials Database"}, "values": {"host_band_gap_eV": 7.39, "stable_charges": [1, 0], "further_charges_may_be_stable": true, "transition_levels": [{"charges": "+1/0", "above_valence_band_eV": 6.54, "below_conduction_band_eV": 0.85}]}, "ground_state": {"method": "r²SCAN", "program": "our DFT code", "energy_above_hull_meV_per_atom": 25, "magnetic_order": "none"}, "notes_on_the_results": {"notes": ["As the Fermi level rises through the gap, the defect's charge goes from +1 to 0. (+1/0) lies 6.54 eV above the valence-band top and 0.85 eV below the conduction-band bottom. No negative state was found to be stable in the gap (but no starting structure put a second electron into the first one's distortion).", "Counting from the valence-band top, the study from r²SCAN's energies, in HSE06's gap of 5.6 eV, has (+1/0) at 5.05 eV. That puts (+1/0) 0.52 eV below HSE06's conduction-band bottom. That study's energy at a charge of 0 isn't plain r²SCAN's, whose self-interaction tends to spread a carrier. The trapped electron's energy is taken from its orbital, as calculated in the same structure without that carrier. Not all of that study's levels are settled.", "At a charge of +1, it has 6 O at 2.11 Å, where Sc had 6 O at 2.13 Å. At a charge of 0, with one unpaired electron and 71% of the atoms' spin on one Zr, it has 6 O at 2.13 to 2.18 Å, where Sc had 6 O at 2.13 Å.", "With self-interaction taken out, the study in r²SCAN traps an electron 0.52 eV from the conduction-band bottom, at a charge of 0. Methods can differ by half an eV or more on such a carrier, even on one structure.", "Where Zr has a partly filled d or f shell, its levels are less sure, since its structures and spins come from semilocal functionals, and a hybrid too can misplace such a shell. At a charge of −1 the extra electrons spread widely from each of the search's usual starting structures that settled in PBEsol, whose conduction band lies too low. So three distorted starting structures were relaxed again at a k-point where that band lies 0.33 eV higher. None gave a settled structure with those electrons localised in the gap. A DX centre isn't ruled out.", "The remaining notes are on the crystal's structure and ground state.", "The crystal lies 25 meV per atom above another structure of this formula, a measured one (COD 1528585) in space group Pnma."]}, "run_times": {"this_property": ["Our DFT code, r²SCAN DFPT permittivity and Born charges with their ground state (14 atoms, 4×4×4 k-mesh, further k-points of its own for the field's response): 19 s on 4 vCPUs (AMD EPYC).", "Our DFT code, RPA@r²SCAN dielectric matrix at one q-point with its ground state (14 atoms, 4 k-points, 778 empty bands, 150 eV screening cutoff): 15 s on 16 vCPUs (Intel Xeon).", "Our DFT code, DD-RSH-CAM single point (14 atoms, 3×3×3 k-mesh): 20 s on 16 vCPUs (Intel Xeon).", "Our DFT code, DD-RSH-CAM's screened stand-in single point with band energies (14 atoms, 3×3×3 k-mesh, bands at 1 k-point): 22 s on 16 vCPUs (Intel Xeon).", "Our DFT code, r²SCAN single point (14 atoms, 4×4×4 k-mesh): 6 s on 4 vCPUs (Intel Xeon).", "Our DFT code, HSE06 single point with band energies (14 atoms, 3×3×3 k-mesh, bands at 1 k-point): 11 s on 16 vCPUs (Intel Xeon).", "Our DFT code, r²SCAN single point with band energies (14 atoms, 5×5×5 k-mesh, bands at 4 k-points): 6 s on 4 vCPUs (Intel Xeon).", "Our DFT code, r²SCAN DFPT Γ-point phonons, permittivity and Born charges with their ground state (14 atoms, 4×4×4 k-mesh, further k-points of its own for the field's response): 21 s on 16 vCPUs (AMD EPYC).", "pydefect, finite-size charge corrections, 13 runs: 2 to 3 s each on 4 vCPUs, summing to 29 s.", "Its runs, timed or not, include those on the perfect crystal, and the semilocal search for the defect's structures."]}}